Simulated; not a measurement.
{"formula": "Y3BiO7", "space_group": "P-1", "property": "point defect", "of": {"defect": "interstitial H"}, "method": {"name": "DD-RSH-CAM supercell at one k-point, with the atoms held where r²SCAN left them after a search in PBEsol, and corrected for its size", "program": "VASP 6.6.1, with our DFT code for the band gap and the permittivities, and pydefect 0.10.1 for the correction"}, "notes": ["Charges from +1 to −1 were calculated, in a supercell of 66 atoms whose images lie 9.9 Å apart. There, at one mean-value k-point, away from Γ, VASP relaxed eleven defect structures with PBEsol, and then, with r²SCAN, the best at each charge that the defect held. A relaxation stops, often at its first step in the second functional, once it is predicted to gain under 4 meV more in the first or 8 meV in the second, and that gain is counted. One that runs out of steps may have up to 50 meV left. The size correction (after Kumagai and Oba) uses a static permittivity of 15 to 21 by axis.", "VASP then ran DD-RSH-CAM on two of the defect's structures and on the perfect cell, with the atoms held. Those are the states that were stable in r²SCAN or might become so, and the hybrid hasn't tested any other charge. The valence-band top is the perfect cell's highest level, moved by r²SCAN's step from its k-point to the true top, and the gap of 4.2 eV is DD-RSH-CAM's by our DFT code. These values leave out spin–orbit coupling, which widens the ground state's gap by 0.04 eV. DD-RSH-CAM's share of exact exchange falls from 100% at short range to 22% at long range, which is the inverse of the crystal's electronic permittivity, and is half way between at 0.3 Å.", "Only its likeliest places were calculated, so a lower one may have been missed. Only the nearest neighbours are listed, so longer bonds may be left out.", "In our tests on nine oxides of Zn, Cd or main-group metals, DD-RSH-CAM's gap was always wider than the measured one, by 0.7 eV on average. So this gap may be too wide, and levels may lie nearer one edge or both than is given.", "The remaining notes are on the crystal's structure and ground state.", "The gap in r²SCAN is typically 20 to 30% too narrow, by our tests."], "caution": "Some of these results are doubtful; see the notes after them.", "structure": {"cell": {"a": 6.497, "b": 6.488, "c": 7.643, "alpha": 73.1, "beta": 89.69, "gamma": 81.3}, "sites": [["Y", "2i", 0.2651, 0.4768, 0.3869], ["Y", "2i", 0.271, 0.4629, 0.8827], ["Y", "2i", 0.462, 0.9944, 0.2516], ["Bi", "1a", 0, 0, 0], ["Bi", "1b", 0, 0, 0.5], ["O", "2i", 0.0672, 0.6517, 0.6206], ["O", "2i", 0.0741, 0.6708, 0.0366], ["O", "2i", 0.1209, 0.9013, 0.2754], ["O", "2i", 0.2964, 0.0712, 0.5145], ["O", "2i", 0.2996, 0.0759, 0.9517], ["O", "2i", 0.4436, 0.3515, 0.1671], ["O", "2i", 0.4545, 0.3624, 0.6555]], "relaxed_in": "r²SCAN", "starting_structure": "a guess, made by putting other elements into another crystal's structure, and relaxing or resizing it with learned potentials"}, "values": {"host_band_gap_eV": 4.2, "stable_charges": null, "transition_levels": [{"charges": "+1/-1", "above_valence_band_eV": null, "below_conduction_band_eV": null}]}, "ground_state": {"method": "r²SCAN", "program": "our DFT code", "energy_above_hull_meV_per_atom": 0, "magnetic_order": "none"}, "notes_on_the_results": {"notes": ["As the Fermi level rises through the gap, the defect's charge seems to go from +1 to −1. (+1/−1) isn't settled: at a charge of 0, the search for a trapped electron found only one that has at most a quarter of its orbital on any one atom, and whose depth this method can't give. Such a carrier can still be a small polaron that one atom shares with its neighbours. By r²SCAN or r²SCAN+rVV10, with the self-interaction taken out, most that we examined had over two thirds of their orbital on seven atoms. Whatever that state's energy, the charges +1 and −1 cross 2.70 eV above the valence-band top and 1.51 eV below the conduction-band bottom, so the donor level is at least that deep. The charge of −1 may not be stable at all, since the state at a charge of 0 may lie lower.", "Counting from the valence-band top, the study from r²SCAN's energies, in HSE06's gap of 3.0 eV, has (+1/−1) unsettled at 2.10 eV.", "At a charge of +1, it has 1 O at 1.03 Å. At a charge of −1, it has 1 O at 0.99 Å, and one O atom has moved 1.0 Å towards it.", "At a charge of −1, DD-RSH-CAM leaves a force of 0.7 eV/Å, net of any in the perfect cell, on an atom, so that state might gain up to some tenths of an eV by relaxing.", "The remaining notes are on the crystal's structure and ground state.", "Learned potentials relaxed some other structures of this formula and put them higher, and DFT didn't calculate them, so one may still be lower."], "on_the_method": {"known_error": "This sort of defect wasn't checked systematically, but donors' levels deeper than 0.1 eV were 0.4 eV from measured ones on average, and anion vacancies' 0.2 eV."}}, "run_times": {"this_property": ["Our DFT code, r²SCAN DFPT permittivity and Born charges with their ground state (22 atoms, 60 k-points, further k-points of its own for the field's response): 56 s on 16 vCPUs (AMD EPYC).", "Our DFT code, RPA@r²SCAN dielectric matrix at one q-point with its ground state (22 atoms, 2 k-points, 1,270 empty bands, 150 eV screening cutoff): 38 s on 16 vCPUs (AMD EPYC).", "Our DFT code, DD-RSH-CAM single point (22 atoms, 36 k-points): 3.6 min on 16 vCPUs (AMD EPYC).", "Our DFT code, DD-RSH-CAM's screened stand-in single point with band energies (22 atoms, 36 k-points, bands at 1 k-point): 4.1 min on 16 vCPUs (AMD EPYC).", "Our DFT code, r²SCAN single point (22 atoms, 36 k-points): 11 s on 4 vCPUs (AMD EPYC).", "Our DFT code, HSE06 single point with band energies (22 atoms, 36 k-points, bands at 1 k-point): 3.3 min on 16 vCPUs (AMD EPYC).", "Our DFT code, r²SCAN single point with band energies (22 atoms, 75 k-points, bands at 4 k-points): 8 s on 16 vCPUs (AMD EPYC).", "Our DFT code, r²SCAN DFPT Γ-point phonons, permittivity and Born charges with their ground state (22 atoms, 60 k-points, further k-points of its own for the field's response): 93 s on 16 vCPUs (AMD EPYC).", "pydefect, finite-size charge corrections, 20 runs: 2 to 4 s each on 4 vCPUs, summing to 53 s.", "Its runs, timed or not, include those on the perfect crystal, and the semilocal search for the defect's structures."]}}